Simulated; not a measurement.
{"material": "amorphous SiO₂/largely crystalline HfO₂ with an oxide layer of 75% Pb and 25% Ce", "family": "dipole layers between amorphous silica and largely crystalline hafnia", "design": {"dopant": "Pb", "codopant": "Ce", "share": 25}, "added_cations_1e14_per_cm2": {"Ce": 1.81, "Pb": 5.44}, "method": "Learned potentials made this structure. NEP89 quenched the two films, and PET-MAD relaxed them, and then, with every mass set to 25 u, melted the middle of the stack at 5000 K, held it at 3200 K for 4.5 ps, cooled it to 1400 K in 9 ps and then to 100 K, and relaxed it. r²SCAN at 500 eV (PAW, Γ point, dipole correction) then relaxed it for up to 12 steps, towards 0.12 eV/Å. Atoms tagged 0 stayed where the potentials put them, and those tagged 2 moved as one body. The undoped stacks' and crystalline oxides' values were calculated beforehand in the DFT code, with the same PAW files. A threshold shift is the vacuum step of a blank, which is the same stack with a layer of HfO₂, less this stack's.", "check_against_measurements": "This method missed its check: for six elements, differences between mean shifts were 0.32 V off, where 0.25 was allowed and predicting no change gives 0.44. That supports a large change's direction, and not its size. The other quantities are unchecked. No measured shift was compared for Ce. No measured shift was compared for Pb.", "limits": "There is no silicon channel, gate metal or fixed charge, and the layer was put at the interface by hand. The potentials have no explicit long-range electrostatics. PET-MAD's energies favour large dipoles more than r²SCAN's do, so it probably exaggerates differences between layers. The slab's free faces can set its gap. The melt's height is fixed by an assumed volume for each oxide, which the added thickness mostly repeats.", "note": "This is one small glass. Its step scatters from glass to glass by 0.6 to 1.2 V, depending on the layer, so only the mean of many is a prediction. A state's shares are as the DFT code divides it among the atoms, and another division would give other shares.", "zero_of_the_shifts": "The blank only adds HfO₂ to HfO₂, which should shift nothing, yet its vacuum step lies 0.26 ± 0.05 V from that of the stack with no layer, for an unknown cause. So the zero of these shifts is unsure by about that much, and those from the blank were mostly more negative than the measured ones.", "threshold_shift_of_all_cells_V": {"mean": -0.707, "standard_error": 0.065, "cells": 122, "mean_from_the_stack_with_no_layer": -0.448}, "r2SCAN": {"vacuum_step_hafnia_less_silica_eV": -0.398, "slab_gap_eV": 1.203, "highest_filled_state_shares": {"O": 0.94, "Si": 0.0, "Hf": 0.06, "Pb": 0.0, "Ce": 0.0}, "lowest_empty_state_shares": {"O": 0.03, "Si": 0.0, "Hf": 0.0, "Pb": 0.0, "Ce": 0.97}, "threshold_shift_V": -1.277, "largest_force_left_eV_per_angstrom": 0.062, "dopants": {"Ce": {"effective_coordination_number": 5.06, "oxygen_bond_angstrom": 2.231, "share_of_its_oxygens_on_Si": 0.56, "share_of_its_oxygens_on_Hf": 0.44}, "Pb": {"effective_coordination_number": 3.76, "oxygen_bond_angstrom": 2.39, "share_of_its_oxygens_on_Si": 0.53, "share_of_its_oxygens_on_Hf": 0.53}}, "Si_O_Si_bridges": 40, "oxygens_on_one_Si": 16, "O_O_bonds": 0}, "structure_from_the_learned_potentials": {"cell_angstrom": [10.5, 10.5, 30.0], "elements": "O O O Si O O O Si Si Si O O O O Si O O O O O O O O O O Si Si O O O Si Si O Si O O Si O O O Si Si Si O Si O O Si O O O O O O O O Si O Si O O Si Si O Si O Si Si O Si O O O Hf O O Hf O O Hf O O O Hf O O Hf Hf Hf O O Hf Hf O O O Hf Hf O O O O O O O Hf O Hf Hf Hf O O O O O O O Hf O O Hf O O Hf O Hf O O O Hf Hf O Hf O O O O O O O O Hf Hf O O O Pb Ce O O O Pb Pb O Ce O Pb Pb Pb O O O", "tags": "100111011010110110000010100110101110001000001010011100100010110000110111221221111112122221112211212222122111121212221111221121111111212112222121111111111111111111", "positions_angstrom": [[7.651, 0.242, 12.181], [8.244, 7.063, 5.284], [1.873, 1.411, 7.103], [9.372, 1.786, 15.008], [1.81, 3.393, 12.877], [2.338, 6.311, 10.299], [1.326, 9.439, 7.372], [6.138, 5.304, 10.571], [9.93, 2.719, 9.739], [7.905, 9.722, 8.579], [5.65, 3.773, 10.203], [9.821, 8.393, 6.562], [10.171, 3.164, 15.382], [2.661, 1.198, 11.762], [4.308, 3.884, 6.492], [3.347, 5.97, 12.706], [4.923, 6.368, 10.54], [9.495, 9.501, 8.909], [7.973, 9.884, 5.368], [5.726, 4.216, 5.769], [7.394, 2.097, 5.636], [3.8, 10.243, 7.597], [1.426, 9.738, 13.759], [7.485, 3.846, 7.685], [7.295, 5.744, 9.512], [7.238, 3.66, 6.072], [0.405, 1.994, 6.852], [0.81, 2.652, 10.52], [6.644, 5.258, 12.127], [1.698, 5.361, 7.839], [5.678, 9.197, 13.695], [2.68, 9.256, 8.22], [3.155, 3.66, 10.624], [3.543, 6.789, 11.323], [8.879, 1.902, 10.67], [7.784, 0.582, 7.698], [1.443, 4.853, 6.308], [3.001, 4.612, 5.798], [4.907, 3.626, 13.629], [8.394, 4.509, 5.294], [8.338, 4.94, 8.543], [3.43, 1.327, 7.492], [1.965, 6.646, 8.778], [0.536, 7.417, 8.835], [7.592, 9.254, 11.567], [4.382, 4.26, 8.096], [9.386, 4.231, 9.551], [0.031, 8.687, 7.965], [7.431, 8.528, 7.54], [2.408, 9.816, 9.692], [3.362, 8.354, 11.638], [7.018, 9.18, 14.659], [0.649, 3.451, 6.215], [0.347, 5.81, 5.505], [7.175, 9.511, 9.987], [4.195, 2.248, 6.405], [9.213, 5.822, 5.82], [9.158, 5.789, 7.447], [6.44, 4.04, 13.199], [9.852, 1.128, 5.972], [1.336, 4.915, 16.63], [2.116, 2.696, 11.448], [8.248, 0.815, 6.144], [3.086, 7.684, 8.159], [8.273, 8.459, 6.125], [10.147, 2.132, 8.248], [10.429, 4.022, 16.72], [4.244, 3.406, 9.47], [3.798, 1.894, 8.965], [8.296, 1.702, 12.18], [9.401, 5.287, 16.821], [8.854, 8.37, 11.991], [9.224, 1.068, 22.44], [5.301, 9.904, 23.141], [0.627, 2.408, 20.97], [4.027, 2.762, 24.339], [5.5, 6.225, 22.829], [2.946, 6.291, 18.635], [7.849, 5.332, 19.449], [3.122, 5.39, 20.532], [1.709, 7.361, 15.553], [1.612, 6.634, 20.913], [4.73, 8.442, 17.48], [2.92, 7.787, 24.085], [6.869, 7.781, 18.886], [1.132, 4.438, 22.646], [5.394, 2.692, 22.799], [7.854, 1.025, 23.977], [0.462, 6.434, 22.629], [7.068, 4.336, 14.657], [5.244, 0.874, 16.419], [6.932, 0.574, 20.337], [2.68, 4.441, 23.948], [3.481, 9.742, 24.534], [8.919, 3.875, 22.074], [7.288, 6.944, 21.757], [0.062, 2.636, 22.906], [1.346, 2.348, 19.247], [6.099, 8.173, 23.63], [6.949, 6.012, 24.326], [3.886, 4.345, 22.303], [6.414, 4.41, 22.422], [7.855, 1.742, 15.622], [8.814, 9.546, 23.939], [1.226, 8.382, 23.176], [0.848, 9.415, 15.603], [4.875, 6.311, 20.567], [3.978, 10.422, 17.78], [7.595, 3.689, 20.51], [8.075, 7.646, 23.5], [2.509, 1.052, 18.387], [9.223, 2.695, 24.458], [0.625, 9.728, 20.561], [1.549, 2.771, 24.511], [1.65, 6.196, 24.39], [1.204, 0.779, 22.97], [8.141, 2.031, 19.634], [5.089, 8.223, 19.75], [5.704, 0.023, 18.881], [5.381, 4.109, 17.634], [10.311, 9.875, 22.377], [3.954, 7.815, 22.427], [9.602, 7.82, 21.927], [3.442, 4.65, 17.468], [6.238, 0.082, 24.716], [3.654, 7.828, 15.924], [5.748, 9.404, 21.168], [0.014, 3.076, 18.004], [2.875, 9.812, 16.075], [1.453, 8.334, 19.57], [8.411, 7.587, 20.135], [3.996, 5.846, 15.934], [7.986, 4.338, 23.824], [2.755, 3.79, 19.324], [6.517, 0.964, 22.412], [4.675, 8.11, 14.321], [8.319, 9.589, 20.386], [6.748, 2.777, 24.307], [9.379, 6.071, 23.836], [3.904, 0.966, 22.463], [4.105, 6.053, 24.348], [0.268, 6.85, 17.01], [2.779, 1.161, 24.109], [3.297, 9.124, 19.468], [9.404, 1.753, 13.367], [10.158, 0.527, 15.666], [8.278, 7.306, 13.976], [5.758, 2.854, 15.836], [5.892, 2.616, 20.73], [3.44, 3.274, 15.946], [10.11, 7.166, 18.997], [1.095, 9.16, 11.566], [7.379, 10.18, 16.705], [6.255, 8.592, 12.256], [2.892, 4.644, 14.219], [9.725, 8.036, 15.766], [2.986, 0.955, 14.118], [4.36, 10.352, 10.866], [7.058, 5.865, 17.462], [7.132, 2.753, 12.494], [4.923, 0.076, 13.37], [1.063, 8.703, 17.643]]}, "structure_after_r2SCAN": {"cell_angstrom": [10.5, 10.5, 30.0], "elements": "O O O Si O O O Si Si Si O O O O Si O O O O O O O O O O Si Si O O O Si Si O Si O O Si O O O Si Si Si O Si O O Si O O O O O O O O Si O Si O O Si Si O Si O Si Si O Si O O O Hf O O Hf O O Hf O O O Hf O O Hf Hf Hf O O Hf Hf O O O Hf Hf O O O O O O O Hf O Hf Hf Hf O O O O O O O Hf O O Hf O O Hf O Hf O O O Hf Hf O Hf O O O O O O O O Hf Hf O O O Pb Ce O O O Pb Pb O Ce O Pb Pb Pb O O O", "tags": "100111011010110110000010100110101110001000001010011100100010110000110111221221111112122221112211212222122111121212221111221121111111212112222121111111111111111111", "positions_angstrom": [[7.662, 0.249, 12.177], [8.244, 7.063, 5.284], [1.873, 1.411, 7.103], [9.482, 1.73, 15.022], [1.853, 3.398, 12.879], [2.349, 6.297, 10.294], [1.326, 9.439, 7.372], [6.172, 5.29, 10.553], [9.984, 2.733, 9.741], [7.905, 9.722, 8.579], [5.727, 3.751, 10.157], [9.821, 8.393, 6.562], [10.288, 3.111, 15.37], [2.689, 1.21, 11.743], [4.308, 3.884, 6.492], [3.405, 5.94, 12.68], [4.944, 6.331, 10.5], [9.495, 9.501, 8.909], [7.973, 9.884, 5.368], [5.726, 4.216, 5.769], [7.394, 2.097, 5.636], [3.8, 10.243, 7.597], [1.486, 9.654, 13.743], [7.485, 3.846, 7.685], [7.32, 5.771, 9.504], [7.238, 3.66, 6.072], [0.405, 1.994, 6.852], [0.902, 2.757, 10.457], [6.682, 5.249, 12.107], [1.698, 5.361, 7.839], [5.718, 9.146, 13.685], [2.68, 9.256, 8.22], [3.257, 3.667, 10.661], [3.581, 6.758, 11.3], [9.009, 1.868, 10.706], [7.784, 0.582, 7.698], [1.443, 4.853, 6.308], [3.001, 4.612, 5.798], [4.982, 3.574, 13.576], [8.394, 4.509, 5.294], [8.338, 4.94, 8.543], [3.43, 1.327, 7.492], [1.965, 6.646, 8.778], [0.536, 7.417, 8.835], [7.616, 9.26, 11.562], [4.382, 4.26, 8.096], [9.373, 4.22, 9.556], [0.031, 8.687, 7.965], [7.431, 8.528, 7.54], [2.4, 9.798, 9.697], [3.417, 8.324, 11.614], [7.072, 9.166, 14.628], [0.649, 3.451, 6.215], [0.347, 5.81, 5.505], [7.18, 9.525, 9.987], [4.195, 2.248, 6.405], [9.213, 5.822, 5.82], [9.158, 5.789, 7.447], [6.508, 4.03, 13.181], [9.852, 1.128, 5.972], [1.45, 4.847, 16.637], [2.171, 2.718, 11.444], [8.248, 0.815, 6.144], [3.086, 7.684, 8.159], [8.273, 8.459, 6.125], [10.147, 2.132, 8.248], [10.538, 3.966, 16.716], [4.293, 3.394, 9.468], [3.798, 1.894, 8.965], [8.385, 1.673, 12.196], [9.507, 5.229, 16.797], [8.888, 8.392, 11.984], [9.375, 0.993, 22.432], [5.451, 9.829, 23.133], [0.791, 2.33, 20.962], [4.177, 2.687, 24.33], [5.65, 6.15, 22.82], [3.152, 6.208, 18.618], [7.969, 5.235, 19.413], [3.263, 5.286, 20.525], [1.809, 7.287, 15.54], [1.774, 6.554, 20.899], [4.868, 8.372, 17.458], [3.071, 7.712, 24.077], [6.995, 7.715, 18.885], [1.283, 4.363, 22.637], [5.544, 2.617, 22.79], [8.004, 0.95, 23.968], [0.613, 6.359, 22.62], [7.11, 4.333, 14.65], [5.351, 0.816, 16.387], [7.048, 0.528, 20.326], [2.83, 4.366, 23.94], [3.632, 9.667, 24.525], [9.074, 3.812, 22.065], [7.433, 6.87, 21.743], [0.212, 2.561, 22.897], [1.438, 2.258, 19.222], [6.25, 8.098, 23.622], [7.099, 5.937, 24.318], [4.037, 4.27, 22.294], [6.565, 4.335, 22.413], [7.966, 1.706, 15.636], [8.965, 9.471, 23.93], [1.376, 8.307, 23.167], [0.953, 9.351, 15.61], [5.007, 6.22, 20.57], [4.093, 10.343, 17.781], [7.744, 3.619, 20.51], [8.226, 7.571, 23.492], [2.624, 0.979, 18.356], [9.373, 2.62, 24.45], [0.767, 9.647, 20.541], [1.7, 2.696, 24.502], [1.801, 6.121, 24.381], [1.355, 0.704, 22.962], [8.305, 1.962, 19.651], [5.207, 8.127, 19.746], [5.845, -0.008, 18.834], [5.497, 4.02, 17.584], [10.462, 9.8, 22.369], [4.104, 7.74, 22.419], [9.75, 7.747, 21.92], [3.556, 4.55, 17.46], [6.388, 0.007, 24.708], [3.762, 7.754, 15.937], [5.867, 9.341, 21.131], [0.103, 3.017, 17.995], [2.992, 9.735, 16.059], [1.585, 8.246, 19.568], [8.548, 7.546, 20.143], [4.071, 5.757, 15.895], [8.137, 4.263, 23.815], [2.839, 3.712, 19.286], [6.668, 0.888, 22.404], [4.768, 8.018, 14.32], [8.449, 9.529, 20.394], [6.898, 2.702, 24.298], [9.529, 5.996, 23.828], [4.054, 0.89, 22.454], [4.256, 5.978, 24.339], [0.375, 6.789, 16.991], [2.93, 1.086, 24.101], [3.426, 9.045, 19.432], [9.492, 1.672, 13.383], [10.281, 0.477, 15.67], [8.342, 7.313, 13.975], [5.868, 2.777, 15.788], [6.038, 2.532, 20.711], [3.557, 3.198, 15.908], [10.241, 7.106, 18.992], [1.124, 9.044, 11.581], [7.446, 10.115, 16.722], [6.29, 8.57, 12.236], [3.001, 4.607, 14.216], [9.823, 7.994, 15.762], [3.008, 0.91, 14.106], [4.371, 10.335, 10.86], [7.174, 5.831, 17.449], [7.262, 2.771, 12.501], [4.926, 0.007, 13.363], [1.213, 8.614, 17.629]]}, "run_times": ["melt and quench of 2 cells with the learned potential PET-MAD, 64 runs (162 atoms): 2,190 to 7,304 s each on 4 vCPUs (AMD EPYC, Intel Xeon).", "r²SCAN relaxation, 128 runs (162 atoms): 320 to 14,587 s each on 16 vCPUs (AMD EPYC, Intel Xeon).", "HSE06 single point, 3 runs (162 atoms): 591 to 923 s each on 16 vCPUs (AMD EPYC)."]}